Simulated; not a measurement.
{"material": "amorphous SiO₂/largely crystalline HfO₂ with an oxide layer of 50% Ge and 50% Ho", "family": "dipole layers between amorphous silica and largely crystalline hafnia", "design": {"dopant": "Ho", "codopant": "Ge", "share": 50}, "added_cations_1e14_per_cm2": {"Ge": 3.63, "Ho": 3.63}, "method": "Learned potentials made this structure. NEP89 quenched the two films, and PET-MAD relaxed them, and then, with every mass set to 25 u, melted the middle of the stack at 5000 K, held it at 3200 K for 4.5 ps, cooled it to 1400 K in 9 ps and then to 100 K, and relaxed it. r²SCAN in our DFT code at 500 eV (PAW, Γ point, dipole correction) then relaxed it for up to 12 steps, towards 0.12 eV/Å. Atoms tagged 0 stayed where the potentials put them, and those tagged 2 moved as one body. The undoped stacks' and crystalline oxides' values were calculated beforehand in our DFT code, with the same PAW files. A threshold shift is the vacuum step of a blank, which is the same stack with a layer of HfO₂, less this stack's. The learned potential is poor for open 4f shells, so it melted Y in place of Ho, and only the DFT relaxation tells the two apart. There Ho is trivalent, with its 4f electrons held in the core, so their levels are left out of the gap.", "check_against_measurements": "This method missed its check: for six elements, differences between mean shifts were 0.32 V off, where 0.25 was allowed and predicting no change gives 0.44. That supports a large change's direction, and not its size. The other quantities are unchecked. No measured shift was compared for Ge. No measured shift was compared for Ho.", "limits": "There is no silicon channel, gate metal or fixed charge, and the layer was put at the interface by hand. The potentials have no explicit long-range electrostatics. PET-MAD's energies favour large dipoles more than r²SCAN's do, so it probably exaggerates differences between layers. The slab's free faces can set its gap. The melt's height is fixed by an assumed volume for each oxide, which the added thickness mostly repeats.", "note": "This is one small glass. Its step scatters from glass to glass by 0.6 to 1.2 V, depending on the layer, so only the mean of many is a prediction. A state's shares are as our DFT code divides it among the atoms, and another division would give other shares.", "caution": "Some of these results are doubtful; see the notes after them.", "zero_of_the_shifts": "The blank only adds HfO₂ to HfO₂, which should shift nothing, yet its vacuum step lies 0.26 ± 0.05 V from that of the stack with no layer, for an unknown cause. So the zero of these shifts is unsure by about that much, and those from the blank were mostly more negative than the measured ones. This layer's mean shift is negative from the blank and positive from the stack with no layer, so the calculation doesn't show which way it moves a threshold.", "threshold_shift_of_all_cells_V": {"mean": -0.225, "standard_error": 0.069, "cells": 126, "mean_from_the_stack_with_no_layer": 0.033}, "r2SCAN": {"vacuum_step_hafnia_less_silica_eV": -0.711, "slab_gap_eV": 3.878, "highest_filled_state_shares": {"O": 0.95, "Si": 0.0, "Hf": 0.04, "Ge": 0.0, "Ho": 0.0}, "lowest_empty_state_shares": {"O": 0.56, "Si": 0.03, "Hf": 0.12, "Ge": 0.19, "Ho": 0.1}, "threshold_shift_V": -1.292, "largest_force_left_eV_per_angstrom": 0.071, "dopants": {"Ge": {"effective_coordination_number": 4.16, "oxygen_bond_angstrom": 1.774, "share_of_its_oxygens_on_Si": 0.2, "share_of_its_oxygens_on_Hf": 0.67}, "Ho": {"effective_coordination_number": 5.3, "oxygen_bond_angstrom": 2.233, "share_of_its_oxygens_on_Si": 0.35, "share_of_its_oxygens_on_Hf": 0.6}}, "Si_O_Si_bridges": 44, "oxygens_on_one_Si": 9, "O_O_bonds": 0}, "structure_from_the_learned_potentials": {"cell_angstrom": [10.5, 10.5, 30.0], "elements": "O O Si O Si Si Si O O O O Si O O O O O O O Si O Si O Si O Si Si O O Si O Si O O O O O Si O O Si O Si Si O O Si O O O O Si Si O O O Si O Si O O O O O O O O Si O Si Si O Hf O O Hf O Hf O O Hf O Hf O O O O O Hf Hf O O Hf O O O O Hf O O Hf O O O O O O O Hf Hf O O O O Hf O Hf O Hf Hf O O Hf Hf Hf O O Hf O O Hf O Hf O O O O Hf O Hf O O O O O O Ge O O Ho O Ho O O Ho Ge O Ge O O Ho Ge O O O O", "tags": "0111000110110110100101010110110110111100010001011111101100011000100111012211111112222121122112112121121111221221212222211222112122222111221121211111111111111111111111", "positions_angstrom": [[1.367, 3.552, 9.314], [0.596, 5.462, 10.849], [6.903, 4.844, 9.804], [4.192, 5.641, 13.812], [2.68, 0.043, 7.518], [1.785, 3.06, 7.817], [7.221, 2.867, 6.202], [10.31, 1.258, 16.001], [8.722, 8.797, 11.097], [1.906, 1.447, 7.75], [6.002, 9.74, 11.496], [4.503, 9.435, 12.122], [5.672, 4.278, 8.906], [9.839, 1.891, 18.618], [3.261, 0.068, 12.166], [3.459, 10.0, 8.864], [0.388, 3.497, 14.714], [0.466, 3.497, 6.892], [2.461, 7.602, 8.844], [0.443, 2.593, 13.35], [6.526, 1.433, 5.801], [1.884, 3.715, 15.45], [8.234, 2.994, 7.554], [7.483, 9.85, 10.852], [9.153, 5.465, 6.824], [3.947, 5.998, 15.418], [8.288, 1.059, 13.055], [6.089, 9.77, 7.035], [8.188, 0.656, 11.499], [6.146, 3.015, 13.716], [8.081, 5.749, 9.143], [10.341, 9.045, 11.081], [0.798, 5.969, 13.559], [5.876, 3.805, 6.415], [0.778, 3.118, 11.859], [0.345, 7.753, 11.885], [6.471, 5.749, 11.159], [1.496, 4.121, 10.829], [10.291, 7.312, 8.138], [7.688, 7.738, 7.613], [4.943, 3.433, 7.726], [9.36, 2.219, 13.235], [8.811, 6.591, 7.945], [9.366, 3.856, 6.672], [3.839, 0.305, 6.371], [3.86, 8.385, 11.017], [5.399, 0.698, 6.767], [2.996, 4.497, 11.425], [8.955, 5.824, 12.37], [5.262, 5.733, 16.314], [1.923, 9.388, 14.128], [0.042, 6.2, 12.174], [7.657, 4.96, 11.999], [5.242, 8.067, 8.825], [7.754, 3.808, 10.82], [2.835, 2.46, 15.893], [3.756, 8.474, 9.396], [8.5, 3.417, 5.283], [6.584, 8.789, 8.202], [2.539, 3.704, 13.873], [3.141, 6.618, 18.686], [1.533, 9.385, 7.222], [3.312, 3.668, 7.515], [7.314, 9.8, 9.251], [4.889, 3.319, 12.783], [0.505, 9.265, 9.615], [5.182, 1.82, 7.958], [1.799, 10.47, 12.904], [7.168, 4.351, 13.459], [3.626, 4.348, 12.932], [1.046, 8.33, 8.401], [0.498, 10.244, 11.948], [8.413, 9.6, 23.183], [4.915, 0.536, 24.71], [4.821, 6.801, 20.685], [1.616, 0.009, 19.126], [1.159, 6.762, 20.204], [6.636, 2.729, 20.614], [2.6, 5.17, 15.924], [6.678, 9.358, 19.177], [8.395, 0.151, 19.318], [10.16, 5.468, 22.901], [1.408, 4.349, 23.187], [3.163, 0.212, 22.898], [3.161, 5.46, 22.892], [8.406, 6.801, 21.006], [10.163, 0.217, 22.89], [0.728, 6.75, 17.008], [3.11, 2.836, 20.597], [6.663, 6.936, 24.283], [1.411, 0.534, 24.711], [4.983, 9.287, 21.116], [6.547, 2.188, 17.176], [1.408, 2.976, 24.661], [6.702, 6.5, 18.999], [7.939, 0.367, 17.049], [4.908, 2.978, 24.665], [8.313, 5.437, 19.535], [3.16, 2.934, 22.705], [6.797, 1.611, 13.377], [4.993, 0.023, 19.584], [8.41, 5.788, 24.717], [1.416, 1.341, 13.634], [1.402, 3.979, 21.136], [4.989, 0.646, 16.802], [4.956, 1.505, 20.931], [10.161, 8.191, 22.704], [6.662, 8.189, 22.7], [6.579, 7.85, 20.582], [10.162, 6.938, 24.289], [4.912, 5.786, 24.706], [4.928, 4.023, 20.898], [10.163, 2.941, 22.703], [8.362, 3.3, 16.619], [3.163, 6.933, 24.28], [3.162, 8.185, 22.696], [10.163, 1.684, 24.285], [6.664, 0.217, 22.893], [6.663, 1.682, 24.288], [10.207, 2.899, 20.529], [10.135, 4.543, 19.182], [8.413, 0.535, 24.711], [1.412, 9.6, 23.182], [3.162, 1.683, 24.289], [10.117, 8.121, 20.568], [10.228, 9.672, 19.012], [8.411, 8.23, 24.656], [3.067, 7.742, 20.456], [4.911, 8.228, 24.654], [8.414, 2.976, 24.659], [4.911, 4.345, 23.186], [6.663, 5.464, 22.895], [8.412, 4.352, 23.188], [6.967, 3.882, 18.861], [8.591, 10.37, 14.155], [1.312, 1.55, 20.416], [1.414, 8.228, 24.655], [4.913, 9.599, 23.182], [3.364, 1.396, 19.044], [1.477, 5.45, 18.569], [1.414, 5.787, 24.712], [3.298, 9.32, 19.2], [6.657, 2.938, 22.708], [8.471, 9.389, 20.984], [0.899, 3.764, 17.016], [1.402, 9.25, 20.961], [9.627, 7.466, 17.104], [8.477, 1.582, 20.728], [4.757, 9.114, 13.663], [7.243, 5.05, 15.662], [2.332, 0.225, 17.155], [3.76, 9.661, 15.45], [6.614, 1.33, 19.023], [8.352, 4.08, 21.075], [1.252, 7.456, 14.938], [3.553, 1.702, 17.264], [6.043, 3.102, 15.316], [9.996, 2.672, 17.024], [4.818, 3.024, 17.683], [8.517, 6.589, 16.145], [4.871, 5.223, 18.856], [9.145, 10.483, 15.824], [2.846, 4.07, 19.026], [9.968, 8.914, 16.096], [9.277, 7.265, 18.777], [3.391, 7.522, 15.582]]}, "structure_after_r2SCAN": {"cell_angstrom": [10.5, 10.5, 30.0], "elements": "O O Si O Si Si Si O O O O Si O O O O O O O Si O Si O Si O Si Si O O Si O Si O O O O O Si O O Si O Si Si O O Si O O O O Si Si O O O Si O Si O O O O O O O O Si O Si Si O Hf O O Hf O Hf O O Hf O Hf O O O O O Hf Hf O O Hf O O O O Hf O O Hf O O O O O O O Hf Hf O O O O Hf O Hf O Hf Hf O O Hf Hf Hf O O Hf O O Hf O Hf O O O O Hf O Hf O O O O O O Ge O O Ho O Ho O O Ho Ge O Ge O O Ho Ge O O O O", "tags": "0111000110110110100101010110110110111100010001011111101100011000100111012211111112222121122112112121121111221221212222211222112122222111221121211111111111111111111111", "positions_angstrom": [[1.367, 3.552, 9.314], [0.49, 5.5, 10.793], [6.885, 4.87, 9.81], [4.056, 5.642, 13.826], [2.68, 0.043, 7.518], [1.785, 3.06, 7.817], [7.221, 2.867, 6.202], [10.139, 1.213, 15.83], [8.703, 8.829, 11.109], [1.906, 1.447, 7.75], [5.978, 9.726, 11.5], [4.476, 9.428, 12.124], [5.672, 4.278, 8.906], [9.627, 1.744, 18.452], [3.258, 0.086, 12.158], [3.459, 10.0, 8.864], [0.276, 3.502, 14.627], [0.466, 3.497, 6.892], [2.461, 7.602, 8.844], [0.33, 2.603, 13.276], [6.526, 1.433, 5.801], [1.759, 3.635, 15.394], [8.234, 2.994, 7.554], [7.451, 9.857, 10.845], [9.153, 5.465, 6.824], [3.757, 5.943, 15.43], [8.178, 1.102, 12.952], [6.089, 9.77, 7.035], [8.122, 0.713, 11.394], [6.023, 3.034, 13.654], [8.081, 5.749, 9.143], [10.32, 9.06, 11.076], [0.736, 5.941, 13.515], [5.876, 3.805, 6.415], [0.673, 3.157, 11.801], [0.295, 7.774, 11.918], [6.424, 5.796, 11.133], [1.412, 4.17, 10.806], [10.291, 7.312, 8.138], [7.688, 7.738, 7.613], [4.943, 3.433, 7.726], [9.25, 2.248, 13.157], [8.811, 6.591, 7.945], [9.366, 3.856, 6.672], [3.839, 0.305, 6.371], [3.831, 8.389, 11.011], [5.399, 0.698, 6.767], [2.885, 4.575, 11.418], [8.874, 5.869, 12.352], [5.079, 5.679, 16.311], [1.88, 9.422, 14.074], [-0.036, 6.208, 12.151], [7.576, 4.999, 12.016], [5.242, 8.067, 8.825], [7.696, 3.838, 10.846], [2.649, 2.332, 15.81], [3.756, 8.474, 9.396], [8.5, 3.417, 5.283], [6.584, 8.789, 8.202], [2.461, 3.683, 13.846], [2.998, 6.443, 18.506], [1.533, 9.385, 7.222], [3.312, 3.668, 7.515], [7.314, 9.8, 9.251], [4.788, 3.367, 12.702], [0.505, 9.265, 9.615], [5.182, 1.82, 7.958], [1.776, 10.511, 12.865], [7.048, 4.385, 13.456], [3.518, 4.372, 12.913], [1.046, 8.33, 8.401], [0.482, 10.267, 11.906], [8.226, 9.318, 23.009], [4.728, 0.254, 24.536], [4.657, 6.548, 20.499], [1.436, -0.198, 18.94], [1.001, 6.566, 20.01], [6.449, 2.481, 20.459], [2.481, 5.041, 15.978], [6.497, 9.134, 18.995], [8.206, -0.071, 19.157], [9.973, 5.186, 22.727], [1.221, 4.067, 23.013], [2.976, -0.07, 22.724], [2.974, 5.177, 22.718], [8.24, 6.555, 20.836], [9.976, -0.065, 22.716], [0.568, 6.708, 16.821], [2.916, 2.631, 20.431], [6.475, 6.653, 24.109], [1.223, 0.252, 24.537], [4.779, 9.019, 20.92], [6.406, 2.122, 17.115], [1.221, 2.694, 24.487], [6.547, 6.261, 18.816], [7.758, 0.262, 16.878], [4.72, 2.696, 24.491], [8.163, 5.211, 19.373], [2.973, 2.652, 22.531], [6.69, 1.659, 13.246], [4.811, -0.197, 19.403], [8.222, 5.506, 24.543], [1.337, 1.38, 13.548], [1.211, 3.728, 20.982], [4.828, 0.509, 16.733], [4.787, 1.245, 20.781], [9.974, 7.909, 22.53], [6.474, 7.907, 22.526], [6.415, 7.611, 20.394], [9.975, 6.656, 24.115], [4.725, 5.504, 24.532], [4.753, 3.778, 20.726], [9.976, 2.659, 22.529], [8.217, 3.269, 16.494], [2.976, 6.651, 24.106], [2.975, 7.903, 22.522], [9.976, 1.402, 24.111], [6.476, -0.066, 22.719], [6.476, 1.4, 24.114], [10.029, 2.686, 20.358], [9.991, 4.375, 19.032], [8.226, 0.252, 24.537], [1.225, 9.317, 23.008], [2.975, 1.4, 24.115], [9.955, 7.895, 20.391], [10.044, 9.475, 18.816], [8.224, 7.948, 24.482], [2.921, 7.545, 20.28], [4.724, 7.945, 24.48], [8.227, 2.694, 24.484], [4.724, 4.063, 23.012], [6.476, 5.182, 22.721], [8.225, 4.069, 23.014], [6.798, 3.638, 18.672], [8.443, 10.365, 13.996], [1.113, 1.329, 20.224], [1.227, 7.946, 24.481], [4.726, 9.317, 23.008], [3.177, 1.199, 18.91], [1.333, 5.303, 18.339], [1.227, 5.505, 24.538], [3.121, 9.114, 19.006], [6.47, 2.655, 22.533], [8.284, 9.135, 20.8], [0.744, 3.644, 16.919], [1.222, 9.033, 20.784], [9.461, 7.396, 16.946], [8.298, 1.335, 20.572], [4.702, 9.042, 13.65], [7.047, 5.024, 15.666], [2.165, 0.055, 17.0], [3.668, 9.543, 15.431], [6.434, 1.106, 18.88], [8.161, 3.835, 20.891], [1.07, 7.536, 14.807], [3.386, 1.563, 17.154], [5.882, 3.051, 15.248], [9.819, 2.587, 16.901], [4.631, 2.877, 17.598], [8.344, 6.572, 15.951], [4.68, 5.022, 18.731], [8.983, 10.43, 15.672], [2.654, 3.91, 18.904], [9.803, 8.856, 15.92], [9.092, 7.081, 18.603], [3.159, 7.453, 15.548]]}, "notes_on_the_results": {"known_limit": "Where our DFT code holds a lanthanide's 4f shell in the core, it uses pslibrary's PAW files with an added f projector. That projector was set by agreement with VASP, so a repeat in VASP isn't wholly independent. "}, "run_times": ["melt and quench of 2 cells with the learned potential PET-MAD, 64 runs (166 atoms): 2,345 to 5,804 s each on 4 vCPUs (AMD EPYC, Intel Xeon).", "r²SCAN relaxation in our DFT code, 127 runs (166 atoms): 104 to 1,293 s each on 16 vCPUs (AMD EPYC, Intel Xeon).", "HSE06 single point in our DFT code, 4 runs (166 atoms): 643 to 992 s each on 16 vCPUs (AMD EPYC)."]}